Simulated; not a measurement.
{"formula": "Sr2Pd2Al", "space_group": "Fdd2", "property": "surface energy and work function", "of": {"face": "(0 1 0)", "terminations": ["Al, with Sr at 0.77 Å beneath it as cut", "Sr, with Pd at 1.14 Å beneath it as cut"]}, "method": {"name": "r²SCAN on a slab", "program": "dft", "known_error": "In our r²SCAN tests, work functions were 0.2 eV too low on average and up to 0.7 (37 faces of 16 crystals), and five elements' mean surface energies within 21% of measurement; compounds' are untested."}, "notes": ["The surface stress is rough: in our test on one face of a metal, it went from 0.8 to 1.9 N/m with the mesh and the thickness.", "The cut breaks 12.7 Sr–Al (3.43 to 3.72 Å), 12.7 Sr–Pd (3.22 to 3.30 Å), 9.5 Sr–Sr (3.80 to 3.82 Å) and 6.4 Pd–Al (2.54 to 2.57 Å) bonds per nm², for the two new faces together.", "The slab's two sides differ, so its energy and stress are their means, and any pair of numbers is in the order of the terminations.", "The slab is bare and stoichiometric. A learned potential (PET-OMat) chose its cut and starting positions, from which r²SCAN relaxed it, with its middle held. A reconstruction may have been missed, and no other thickness was tried."], "structure": {"cell": {"a": 10.397, "b": 15.699, "c": 6.044}, "sites": [["Sr", "16b", 0.082, 0.2008, 0], ["Pd", "16b", 0.0899, 0.1284, 0.4914], ["Al", "8a", 0, 0, 0.2781]], "relaxed_in": "r²SCAN", "starting_structure": "a measured one from the Crystallography Open Database", "slab": {"atoms": 20, "thickness_A": 15.7, "surface_cell": {"a": 6.01, "b": 6.01, "gamma": 119.7}}}, "values": {"mean_surface_energy_J_per_m2": 0.96, "work_function_eV": [3.12, 2.27], "mean_tensile_surface_stress_averaged_over_directions_N_per_m": 1.0, "outer_atoms_move_out_from_slab_middle_A": [{"Al": -0.3}, {"Sr": -0.05}]}, "ground_state": {"method": "r²SCAN", "program": "dft", "energy_above_hull_meV_per_atom": 0, "magnetic_order": "none"}, "notes_on_the_results": {"notes": ["Another cut of this face gives 0.93 J/m²."]}, "run_times": {"this_property": ["The learned potential PET-OMat, first guess at the structure, which DFT may not use (10 atoms): 7 s on 4 vCPUs (Intel Xeon).", "The learned potential PET-OMat, screening and relaxations of candidate slabs, 3 runs (at most 112 atoms): from 40 s (1 face) to 6.3 min (13 faces) on 16 vCPUs (AMD EPYC), summing to 8.2 min.", "r²SCAN relaxation in a fixed cell, 7 runs (cell with vacuum): from 69 s (30 atoms, 30 k-points, 5 steps) to 4.8 min (60 atoms, 16 k-points, 5 steps) on 16 vCPUs (Intel Xeon), summing to 18 min.", "r²SCAN single point, 14 runs: from 18 s (10 atoms, 9×9×9 k-mesh) to 4.2 min (60 atoms, 35 k-points, cell with vacuum) on 16 vCPUs (Intel Xeon), summing to 26 min.", "Together these used 14 vCPU-hours.", "These runs were for 7 cuts of its faces together."]}}